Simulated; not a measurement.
{"formula": "Rb3Pm2DyTe6", "space_group": "C2/m", "property": "effective masses", "method": {"name": "r²SCAN+rVV10 without spin–orbit coupling or phonons, as the bare bands' conductivity masses, averaged over each edge's carriers at 300 K", "program": "Our DFT code and BoltzTraP2 26.3.1", "known_error": "We have no test with 4f electrons in the core, and in our tests against HSE06 with spin–orbit coupling, r²SCAN's mean masses were 8% off for the electrons of 12 semiconductors and 13% off for the holes of nine, which were mostly too light."}, "notes": ["A carrier's mass is the harmonic mean over directions.", "The distance to the next band is the least at one k-point, among the states within 0.1 eV of the edge.", "Spin–orbit coupling on its heavy atoms can change the masses markedly.", "Real 4f levels, which are left out, can lie within the gap, and then take the place of a band edge.", "Coordinates of k are in the reciprocal axes of the conventional cell.", "The remaining notes are on the crystal's structure and ground state.", "Pm and Dy are calculated as trivalent, with their 4f electrons held in the core, so those moments and levels are left out. Their PAW files are pslibrary's, regenerated with an added f projector that was set by agreement with VASP.", "The gap in r²SCAN+rVV10 is typically 20 to 30% too narrow, by our tests.", "With spin–orbit coupling a gap in r²SCAN+rVV10 is usually too narrow, so it needn't be nearer the real one than the gap without.", "The ground state's values with spin–orbit coupling are our DFT code's without it, plus the changes that VASP finds in r²SCAN, since our DFT code can't add it with our PAW files that hold 4f electrons in the core."], "caution": "The crystal's structure or ground state is in some doubt; see the notes after the results.", "values": {"electron_mass_mₑ": 0.49, "electron_masses_by_direction_mₑ": {"along b": 0.42, "along a": 0.42, "normal to the ab plane": 0.72}, "electron_density_of_states_mass_mₑ": 1.3, "effective_density_of_conduction_states_at_300_K_per_cm3": 3.8e+19, "conduction_bottom_at": "zone-boundary point k = (0, 1, 0)", "distance_to_the_next_conduction_band_eV": 0.2, "hole_mass_mₑ": 0.53, "hole_masses_by_direction_mₑ": {"along b": 0.38, "along a": 0.38, "normal to the ab plane": 2.4}, "hole_density_of_states_mass_mₑ": 1.0, "effective_density_of_valence_states_at_300_K_per_cm3": 2.7e+19, "valence_top_at": "Γ", "distance_to_the_next_valence_band_eV": 0.0}, "structure": {"cell": {"a": 7.874, "b": 13.638, "c": 8.841, "beta": 107.27}, "sites": [["Rb", "2a", 0, 0, 0], ["Rb", "4g", 0, 0.3313, 0], ["Pm", "4h", 0, 0.1664, 0.5], ["Dy", "2d", 0, 0.5, 0.5], ["Te", "4i", 0.2415, 0, 0.7057], ["Te", "8j", 0.2318, 0.3364, 0.7047]], "relaxed_in": "r²SCAN+rVV10", "starting_structure": "a calculated one from the Alexandria database"}, "ground_state": {"method": "r²SCAN+rVV10", "program": "our DFT code", "energy_above_hull_meV_per_atom": 1, "magnetic_order_without_4f_moments": "none"}, "notes_on_the_results": {"notes": ["Two bands meet at the valence top, to within 5 meV.", "The remaining notes are on the crystal's structure and ground state.", "The ground state's band edges weren't searched for again with spin–orbit coupling, so its gap with that may be too wide."]}, "run_times": {"this_property": ["Our DFT code, r²SCAN+rVV10 single point with band energies, 6 runs (12 atoms, 3×3×3 k-mesh): from 15 s (bands at 38 k-points) to 42 s (bands at 320 k-points) on 16 vCPUs (Intel Xeon), summing to 2.9 min.", "BoltzTraP2, band interpolation and Boltzmann transport (12 atoms, 6 bands, 777 irreducible k-points): 17 s on 4 vCPUs (AMD EPYC).", "Together these used 47 vCPU-minutes."]}}